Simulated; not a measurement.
{"formula": "Ag25Bi3O18", "space_group": "P-3", "property": "doping limits", "method": {"name": "r²SCAN supercells of the charged native defects, at one k-point, corrected for their size, and set against HSE06's band edges", "program": "VASP 6.6.1, with our DFT code for the band edges and the permittivity, and pydefect 0.10.1 for the correction", "known_error": "Where two crystals' limits differed by 0.75 eV or more, the one with the lower value had reached the higher measured carrier density in 26 of 26 p-type pairs, mostly against three oxides, and 36 of 47 n-type ones, and in wide gaps the limits can be too hopeful by 0.7 eV or more."}, "notes": ["A limit is the Fermi level at which the first of these native defects costs nothing, and says nothing of whether a dopant dissolves or is shallow.", "The remaining notes are on the crystal's structure and ground state.", "r²SCAN puts Cu's and Ag's filled d levels too high, so such a compound's gap is typically 0.8 to 1.5 eV too narrow, and can close."], "caution": "The crystal's structure or ground state is in some doubt; see the notes after the results.", "structure": {"cell": {"a": 11.59, "c": 6.276}, "sites": [["Ag", "1a", 0, 0, 0], ["Ag", "3e", 0.5, 0, 0], ["Ag", "3f", 0.5, 0, 0.5], ["Ag", "6g", 0.0186, 0.2676, 0.1551], ["Ag", "6g", 0.0501, 0.7439, 0.3382], ["Ag", "6g", 0.234, 0.4831, 0.7465], ["Bi", "1b", 0, 0, 0.5], ["Bi", "2d", "1/3", "2/3", 0.2315], ["O", "6g", 0.0756, 0.1715, 0.7032], ["O", "6g", 0.1564, 0.4646, 0.0556], ["O", "6g", 0.1835, 0.6742, 0.4451]], "relaxed_in": "r²SCAN", "starting_structure": "a measured one from the Crystallography Open Database"}, "values": {"host_band_gap_eV": 1.1, "p_type_limit_above_valence_band_eV": null, "n_type_limit_below_conduction_band_eV": -0.14, "growth_for_these_limits": "the one that needs the least gas"}, "ground_state": {"method": "r²SCAN", "program": "our DFT code", "energy_above_hull_meV_per_atom": 0, "magnetic_order": "none"}, "notes_on_the_results": {"notes": ["The limits are from vacancies of Ag, Bi and O; interstitial Ag, Bi and O; the antisites Ag on Bi, Ag on O, Bi on Ag, Bi on O, O on Ag and O on Bi. Of the sites of Ag, only three were calculated. Net charges are in brackets, with any spin. The elements' usual charges are no guide here, so each is taken with its electrons paired at growing charges of both signs, up to one that is too great for it, and beyond 4 only as far as its ions' full charges lead. Unpaired electrons are tried where one of those states has a level for them. A listed state needn't be the defect's stable one anywhere in the gap, and at a high charge may include carriers that the host traps beside it. A defect that rebuilds its bonds in a way that wasn't calculated may cost less, which would make a limit too hopeful. The supercell has 92 atoms, and its images lie 11.6 Å apart. There, at one mean-value k-point, away from Γ, VASP relaxed 252 defect structures with PBEsol, and then, with r²SCAN, each defect's best at each charge that it held. A relaxation stops, often at its first step in the second functional, once it is predicted to gain under 4 meV more in the first or 8 meV in the second, and that gain is counted. One that runs out of steps may have up to 50 meV left. The size correction (after Kumagai and Oba) uses a static permittivity taken as 14.0 to 14.9 by axis. In our DFT code's perturbation theory with r²SCAN a polar vibration is too near zero in frequency to fix the permittivity, and that vibration is taken as real and very soft. That functional gives this crystal a direct gap of only 0.43 eV, so the permittivity is a rough one, from a coarse k-mesh that avoids the points of high symmetry.", "Aligned by the mean electrostatic potential, HSE06's valence-band top lies 0.62 eV below r²SCAN's, and its conduction-band bottom 0.12 eV above r²SCAN's, whose gap is 0.35 eV with the supercell's settings. These values leave out spin–orbit coupling, which hardly changes the ground state's gap. The chemical potentials are bounded by the crystal's competing phases, calculated in our DFT code with r²SCAN at 0 K, and by O₂ at 1000 K and 1 bar, with free energies from CODATA and the NIST-JANAF tables. Any lower form of its own formula is ignored.", "p-type limit: not settled, since the whole cell rearranged around one form of the O vacancy (2+), interstitial O (2+) and interstitial O (3+), which might pin first. The structures that did settle put it at 0.43 eV or more, counted from the valence-band top into the gap. With the Fermi level at that value, interstitial Ag (+) costs nothing. This is with chemical potentials, counted from the elements at 0 K, of −0.04 eV for Ag, −2.73 eV for Bi and −0.38 eV for O, in equilibrium with solid Ag₅BiO₄ from the Materials Project and solid Ag₃O from the Materials Project. By these energies the crystal can't form from O₂ at 1000 K and 1 bar (−1.10 eV for O), so the growth that needs the least of that gas is taken, whether or not it is the best. For p-type doping it is usually the worst.", "In that growth, with the Fermi level at the valence-band top, the formation energies, in the order in which the donors would pin it, are −0.43 eV for interstitial Ag (+), −0.54 eV for Bi on Ag (2+), −1.06 eV for the O vacancy (4+), −0.35 eV for the O vacancy (2+), 0.08 eV for interstitial Bi (3+), 0.05 eV for Bi on Ag (+, spin 1/2), 0.50 eV for Ag on Bi (2+), 2.06 eV for Bi on O (4+, spin 1/2), 0.58 eV for interstitial Bi (+), 0.60 eV for Ag on O (+), 3.18 eV for Bi on O (5+), 2.11 eV for Bi on O (3+), 3.33 eV for Bi on O (2+, spin 1/2), 4.30 eV for O on Bi (2+, spin 1/2), 2.17 eV for the Bi vacancy (+), 3.20 eV for Bi on O (+), 3.29 eV for O on Ag (+) and 4.05 eV for O on Bi (+). Where a defect costs more at a greater charge, by these energies it never takes that charge with the Fermi level in the gap. For a lower form of Bi on O (3+), a lower form of Bi on O (5+) and Bi on O (7+) there is only a rough estimate from PBEsol, by which each would pin the Fermi level later. Interstitial Ag (+) has 2 O at 2.14 Å, and 2 Ag atoms have moved 1.0 to 1.3 Å away from it.", "n-type limit: −0.14 eV, counted from the conduction-band bottom into the gap, and so inside the band. Only with the Fermi level there would the Ag vacancy (−) cost nothing. By HSE06's edges that is too near the edge to tell whether n-type doping is hindered. This is in the same growth.", "In that growth, with the Fermi level at the conduction-band bottom, the formation energies, in the order in which the acceptors would pin it, are 0.14 eV for the Ag vacancy (−), 0.64 eV for Bi on Ag (−, spin 1/2), 0.72 eV for interstitial Ag (−), 1.50 eV for Ag on Bi (2−), 3.33 eV for the Bi vacancy (2−, spin 1/2), 1.94 eV for O on Ag (−), 2.88 eV for the Bi vacancy (−) and 4.63 eV for O on Bi (−). Where a defect costs more at a greater charge, by these energies it never takes that charge with the Fermi level in the gap. Around the Ag vacancy (−), its 6 nearest O (at first 2.54 Å away) move about 0.05 Å outwards.", "The Ag vacancy (+), the Ag vacancy (3+), the Bi vacancy (3+), interstitial Ag (3+), interstitial Bi (5+), interstitial Bi (4+), interstitial O (4+), Ag on Bi (4+), Ag on Bi (3+), Ag on O (3+), Bi on Ag (4+), O on Ag (3+) and O on Bi (3+) are left out, since each doesn't hold that charge here, and takes electrons from the valence band or from distant atoms. The Bi vacancy (4+), the Bi vacancy (2+), interstitial O (+), O on Ag (2+), the Ag vacancy (3−), the Ag vacancy (2−), the Bi vacancy (3−), the O vacancy (2−), the O vacancy (−), interstitial Ag (3−), interstitial Ag (2−), interstitial Bi (−), interstitial O (2−), interstitial O (−), Ag on Bi (4−), Ag on Bi (−), Ag on Bi (3−), Ag on O (−), Bi on Ag (2−), Bi on O (−), O on Ag (3−), O on Ag (2−), O on Bi (3−) and O on Bi (2−) are left out, since each doesn't hold that charge here, and gives electrons to the conduction band or to distant atoms. Whether a defect holds a charge was tested only in PBEsol or r²SCAN, so a state that is left out might be held with the Fermi level between r²SCAN's band edge and HSE06's. The n-type limit lies beyond r²SCAN's own band edge, so such a state could pin the Fermi level sooner. A hole or an electron in a wide orbital that is made of a band's own states is taken to move with that band's edge from r²SCAN to HSE06. The formation energies above include that change, which is 1.25 eV for Bi on O (5+), 0.62 eV for Bi on O (2+, spin 1/2), 1.25 eV for O on Ag (+), 1.25 eV for O on Bi (+), 0.62 eV for O on Bi (2+, spin 1/2), 0.62 eV for the Bi vacancy (2−, spin 1/2) and 0.24 eV for interstitial Ag (−).", "The remaining notes are on the crystal's structure and ground state.", "The ground state's band edges weren't searched for again with spin–orbit coupling, so its gap with that may be too wide."]}, "run_times": {"this_property": ["Our DFT code, r²SCAN single point (46 atoms, 16 k-points): 36 s on 4 vCPUs (Intel Xeon 6975P-C).", "Our DFT code, HSE06 single point with band energies (46 atoms, 9 k-points, bands at 1 k-point): 2.6 min on 32 vCPUs (AMD EPYC).", "Our DFT code, r²SCAN single point with band energies (46 atoms, 36 k-points, bands at 4 k-points): 46 s on 4 vCPUs (AMD EPYC 9R45).", "Our DFT code, r²SCAN DFPT permittivity and Born charges with their ground state (46 atoms, 16 k-points): 35 min on 16 vCPUs (AMD EPYC).", "Our DFT code, r²SCAN DFPT Γ-point phonons with their ground state (46 atoms, 16 k-points): 11 h on 16 vCPUs (AMD EPYC).", "pydefect, finite-size charge corrections, 294 runs: 2 to 5 s each on 4 vCPUs (AMD EPYC), summing to 12 min.", "Its runs, timed or not, include those on the perfect crystal, and any on an element, but not those behind its hull of competing phases."]}}